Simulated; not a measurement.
{"formula": "Ti4ZnSnC2", "space_group": "P-6m2", "property": "Mössbauer parameters", "of": {"nucleus": "119Sn"}, "method": {"name": "r²SCAN", "program": "dft", "known_error": "In our tests its isomer shifts missed 27 measured ones by 0.12 mm/s on average, and its splittings were typically a quarter off, and too large for tin(II)."}, "notes": ["The parameters are for atoms at rest. Velocities are for the γ ray of 23.87 keV. The splitting has the sign of eQVzz, for the excited level's tabulated quadrupole moment Q of −132 mb (Stone, IAEA, INDC(NDS)-0833, 2021).", "The isomer shift is against CaSnO₃ or SnO₂, from the density at the nucleus by a straight line that is fitted to the measured shifts of 27 sites. How well it ranks similar crystals hasn't been tested.", "Spin–orbit coupling is left out, which can move the gradients at and beside Sn. In our tests it moved some heavy elements' by next to nothing, and Bi's in Bi₂Se₃ by over half."], "structure": {"cell": {"a": 3.109, "c": 13.662}, "sites": [["Ti", "2g", 0, 0, 0.3282], ["Ti", "2h", "1/3", "2/3", 0.1628], ["Zn", "1a", 0, 0, 0], ["Sn", "1d", "1/3", "2/3", 0.5], ["C", "2i", "2/3", "1/3", 0.2454]], "relaxed_in": "r²SCAN", "starting_structure": "a calculated one from the Open Quantum Materials Database"}, "values": {"sites": {"Sn": {"isomer_shift_mm_per_s": 2.04, "quadrupole_splitting_mm_per_s": 2.47, "Vzz_1e21_V_per_m2": -29.8, "asymmetry": 0, "Vzz_axis": "along c"}}}, "ground_state": {"method": "r²SCAN", "program": "dft", "energy_above_hull_meV_per_atom": 35, "magnetic_order": "none"}, "notes_on_the_results": {"notes": ["By Löwdin's projections, Sn's valence shell holds 1.44 s and 2.93 p electrons, of which the p orbital along the axis of Vzz holds 1.27 electrons, and the two across it 0.83 each on average. These counts move charge from anions to cations, so they compare only between sites with like neighbours, and to about 0.03 electron. In our tests such counts followed large changes of a gradient, but not always those of about 10%. In a few test crystals an s electron was worth about +3.6 mm/s of shift, and a p electron −0.4."]}, "run_times": {"this_property": ["r²SCAN single point with electric field gradients (8 atoms, 4,056 k-points): 16 s on 16 vCPUs (AMD EPYC).", "r²SCAN single point with electric field gradients (8 atoms, 2,000 k-points): 31 s on 4 vCPUs (AMD EPYC).", "r²SCAN single point (8 atoms, 1,024 k-points): 22 s on 4 vCPUs (AMD EPYC).", "Together these used 7.8 vCPU-minutes."]}}